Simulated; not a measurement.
{"material": "amorphous La₅₈Hf₄₂ oxide", "family": "amorphous high-κ oxides", "design": {"base": "Hf", "second": "La", "second_percent": 58, "third": null, "third_percent": 0, "fourth": null, "fourth_percent": 0, "nitrogen": 0}, "nominal_atomic_percent": {"Hf": 15.5, "La": 21.4, "O": 63.1}, "method": "One cell of this glass, which learned potentials quenched from the melt and DFT then relaxed. One cell's values scatter about the glass's. Springs kept the hot anions from pairing. So fast a quench leaves more disorder than a real glass has, and the composition may really crystallise or unmix. VASP then calculated the cells in r²SCAN+rVV10 at one k-point, without spin. A cell counts as relaxed if no force is over 0.15 eV/Å. A learned potential proposes how the ions follow a strain or a field, and directions in which it slides are pinned. That can leave one cell's modulus a fifth too high. The moduli are Voigt's averages, an upper bound. Neighbours are counted within 1.32 times the cation's usual distance to its three nearest anions, and their means are over the cations. The mean bond length averages each kind of bond's median. The formation energy is from the elements' crystals and molecules, whose runs had their own cutoff and k-meshes, with no correction. The electrons' responses are plain r²SCAN's. The spectrum is of independent electrons on a finer mesh, with the empty bands raised by HSE06's shift. Tauc's line is fitted where α is 30,000 to 200,000 per cm, and no gap is given where it ends well below the cells' lowest transitions. The index is at 633 nm, from ε∞ in a finite field, with that spectrum's dispersion.", "check_against_measurements": {"summary": "Against measurements on dense films and bulk glasses of oxides and oxynitrides, this method's mean error, and its root-mean-square error in a change, were: density 1% low and 5% (45 cases); Young's modulus 18% low and 21% (29 cases); index 1% high and 3% (34 cases); dielectric constant κ 3% low and 37% (76 cases); Tauc gap 13% low and 23% (31 cases, and 1 with no value). Over amorphous materials of all sorts, they were 1% high and 2% for 50 bond lengths, and 1% high and 13% for 53 coordination numbers. No formation energy or thermal conductivity was compared.", "properties": {"density": {"bar": "met", "least_change_taken_as_resolved": "12%"}, "Young's modulus": {"bar": "missed, with an error in a change of 21% (23% among films), against a bar of 11% and 64% for predicting no change", "least_change_taken_as_resolved": "26%"}, "refractive index": {"bar": "missed, with an error in a change of 4.1% among films, against a bar of 3.5% and 19% for predicting no change", "least_change_taken_as_resolved": "7%"}, "dielectric constant κ": {"bar": "missed, with an error in a change of 37% (45% among films), against a bar of 15% and 90% for predicting no change", "least_change_taken_as_resolved": "57%"}, "Tauc gap": {"bar": "missed, with an error in a change of 23%, against a bar of 9% and 39% for predicting no change", "least_change_taken_as_resolved": "26%"}, "mean bond length": {"bar": "missed, with an error in a change of 2.7% among films, against a bar of 2% and 22% for predicting no change", "least_change_taken_as_resolved": "4%"}, "mean coordination number": {"bar": "missed, with an error in a change of 13% (15% among films), against a bar of 10% and 69% for predicting no change", "least_change_taken_as_resolved": "17%"}}}, "known_limit": "In the comparison with measurements, five of nine films with much La or Zr had a calculated κ of 1.6 to 1.8 times the measured one, though two of LaLuO₃ had a third too little. So a rise in κ that comes from adding either may not be real.", "atoms_in_the_cell": {"Hf": 16, "La": 22, "O": 65}, "density_g_per_cm3": 7.389, "youngs_modulus_gpa": 107.14, "mean_coordination": 6.5, "mean_bond_length_angstrom": 2.329, "formation_energy_ev_per_atom": -3.762, "static_dielectric_constant": 22.764, "refractive_index": 2.057, "tauc_gap_ev": 5.374, "bulk_modulus_gpa": 93.424, "shear_modulus_gpa": 40.929, "electronic_dielectric_constant": 4.107, "hse06_gap_between_levels_at_gamma_ev": 4.993, "failures": [], "structure_from_the_learned_potential": {"cubic_cell_side_angstrom": 11.64, "positions_angstrom": {"Hf": [[8.624, 10.706, 10.161], [8.902, 7.217, 0.392], [2.805, 1.813, 9.283], [3.956, 1.436, 0.883], [5.643, 6.315, 7.253], [8.876, 9.354, 3.777], [2.487, 6.378, 4.97], [2.95, 9.937, 2.773], [6.958, 5.442, 4.56], [5.414, 3.166, 3.06], [3.092, 8.609, 7.376], [10.763, 4.971, 11.495], [5.216, 3.828, 9.933], [10.513, 6.021, 5.2], [6.073, 7.841, 9.94], [11.359, 0.655, 4.028]], "La": [[11.585, 1.464, 11.398], [10.879, 9.861, 0.935], [1.55, 3.609, 3.241], [0.593, 3.056, 6.752], [1.268, 6.935, 1.768], [6.041, 10.093, 1.007], [8.525, 8.518, 7.11], [5.071, 2.989, 6.553], [2.96, 0.306, 5.52], [7.517, 2.129, 0.093], [0.307, 11.047, 8.316], [9.009, 1.043, 6.632], [0.404, 9.12, 5.283], [4.951, 6.309, 1.387], [11.176, 7.505, 9.277], [6.547, 0.353, 4.32], [5.35, 8.588, 4.475], [8.669, 4.65, 8.415], [2.661, 9.771, 10.943], [2.777, 5.985, 9.742], [9.527, 3.505, 3.043], [5.509, 11.315, 8.577]], "O": [[2.049, 4.574, 5.585], [10.488, 10.44, 3.417], [9.774, 8.03, 4.988], [7.255, 9.47, 9.055], [6.914, 7.759, 0.158], [9.518, 11.551, 8.666], [4.519, 7.553, 8.574], [4.671, 4.789, 8.125], [5.944, 4.214, 1.479], [9.44, 8.97, 10.768], [4.518, 8.693, 2.1], [1.516, 9.349, 1.425], [4.406, 10.776, 3.999], [11.085, 4.137, 4.669], [11.494, 1.785, 2.326], [0.372, 4.672, 1.397], [11.079, 7.296, 0.275], [9.896, 3.017, 7.357], [2.861, 7.027, 0.101], [5.072, 4.586, 4.478], [9.204, 5.428, 1.195], [7.203, 3.47, 9.879], [4.992, 9.418, 10.585], [8.921, 5.529, 4.158], [5.235, 5.853, 10.58], [5.206, 2.265, 11.286], [1.489, 10.976, 3.851], [3.136, 3.703, 10.081], [6.882, 4.736, 6.588], [7.047, 9.967, 3.123], [4.137, 7.095, 6.036], [2.657, 8.43, 4.092], [4.864, 2.087, 8.737], [0.764, 1.725, 9.071], [9.158, 8.497, 1.947], [6.575, 0.997, 6.655], [6.865, 7.216, 5.794], [10.113, 6.219, 7.158], [7.148, 6.825, 8.496], [4.605, 9.891, 6.821], [2.716, 2.016, 7.202], [7.317, 3.352, 3.858], [8.143, 10.243, 5.515], [2.854, 5.748, 3.029], [11.227, 0.201, 6.102], [9.487, 0.091, 0.096], [0.427, 5.424, 9.95], [2.341, 1.394, 11.381], [1.622, 7.442, 6.556], [1.946, 8.434, 9.111], [9.471, 1.408, 4.273], [5.999, 1.281, 2.039], [1.894, 10.159, 6.758], [3.83, 11.091, 1.168], [1.212, 1.869, 4.785], [9.985, 3.151, 11.256], [0.489, 6.783, 4.238], [6.942, 0.041, 10.72], [3.218, 11.447, 9.22], [0.392, 10.725, 10.697], [9.384, 6.127, 10.246], [6.319, 6.797, 3.249], [4.748, 1.799, 4.611], [3.498, 2.718, 2.277], [10.765, 9.088, 7.597]]}}, "structure_relaxed_by_dft": {"cubic_cell_side_angstrom": 11.603, "positions_angstrom": {"Hf": [[8.631, 10.632, 10.109], [8.857, 7.195, 0.385], [2.826, 1.813, 9.3], [3.945, 1.397, 0.886], [5.65, 6.287, 7.224], [8.851, 9.308, 3.77], [2.503, 6.364, 4.961], [2.926, 9.923, 2.785], [6.961, 5.422, 4.477], [5.332, 3.168, 2.983], [3.091, 8.596, 7.346], [10.727, 4.966, 11.454], [5.212, 3.817, 10.114], [10.504, 6.004, 5.217], [6.051, 7.84, 9.896], [11.306, 0.668, 4.019]], "La": [[11.545, 1.461, 11.375], [10.831, 9.831, 0.948], [1.56, 3.603, 3.256], [0.587, 3.037, 6.758], [1.233, 6.917, 1.785], [6.012, 10.07, 1.011], [8.502, 8.497, 7.083], [5.021, 3.011, 6.585], [2.969, 0.317, 5.505], [7.513, 2.019, 0.106], [0.348, 11.041, 8.3], [8.983, 1.046, 6.631], [0.403, 9.106, 5.279], [4.876, 6.329, 1.36], [11.173, 7.459, 9.204], [6.563, 0.378, 4.296], [5.337, 8.578, 4.456], [8.607, 4.63, 8.409], [2.636, 9.732, 10.927], [2.813, 5.973, 9.703], [9.599, 3.567, 2.94], [5.494, 11.309, 8.577]], "O": [[2.102, 4.561, 5.611], [10.455, 10.404, 3.42], [9.766, 7.999, 4.975], [7.247, 9.448, 8.992], [6.895, 7.797, 0.151], [9.517, 11.532, 8.647], [4.521, 7.549, 8.524], [4.746, 4.791, 8.228], [5.492, 4.02, 1.127], [9.436, 8.898, 10.713], [4.471, 8.656, 2.113], [1.474, 9.321, 1.462], [4.399, 10.781, 3.966], [11.091, 4.132, 4.689], [11.468, 1.767, 2.309], [0.276, 4.655, 1.479], [11.035, 7.223, 0.284], [9.852, 3.02, 7.377], [2.818, 7.036, 0.096], [5.06, 4.599, 4.371], [9.135, 5.407, 1.195], [7.188, 3.461, 9.922], [4.965, 9.412, 10.535], [8.937, 5.524, 4.156], [5.222, 5.921, 10.583], [5.172, 1.966, 11.103], [1.468, 10.95, 3.857], [3.148, 3.702, 10.162], [6.847, 4.697, 6.505], [7.028, 9.939, 3.106], [4.141, 7.068, 6.02], [2.673, 8.424, 4.131], [4.837, 2.124, 8.709], [0.773, 1.756, 9.063], [9.127, 8.464, 1.944], [6.557, 1.022, 6.655], [6.856, 7.197, 5.751], [10.084, 6.2, 7.171], [7.141, 6.804, 8.466], [4.608, 9.883, 6.788], [2.712, 1.999, 7.202], [7.293, 3.5, 3.479], [8.123, 10.212, 5.5], [2.856, 5.741, 3.009], [11.195, 0.242, 6.094], [9.448, 0.065, 0.112], [0.448, 5.368, 9.92], [2.317, 1.356, 11.353], [1.622, 7.401, 6.566], [1.944, 8.411, 9.077], [9.407, 1.432, 4.251], [5.973, 1.253, 2.001], [1.904, 10.144, 6.724], [3.779, 11.03, 1.168], [1.21, 1.865, 4.778], [9.931, 3.131, 11.327], [0.511, 6.765, 4.234], [6.954, 11.565, 10.694], [3.181, 11.404, 9.175], [0.381, 10.672, 10.664], [9.356, 6.08, 10.214], [6.346, 6.773, 3.166], [4.81, 1.857, 4.569], [3.406, 2.575, 2.351], [10.755, 9.07, 7.559]]}}, "run_times": ["melt and quench on the learned potential PET-MAD-S 1.6, 3 runs (103 atoms): 5,199 to 12,039 s each on 4 vCPUs (Intel Xeon).", "r²SCAN+rVV10 relaxation in VASP, 6 runs (100 to 103 atoms): 554 to 1,811 s each on 16 vCPUs (AMD EPYC, Intel Xeon).", "r²SCAN response to a field in VASP, 4 runs (103 atoms): 1,911 to 3,280 s each on 16 vCPUs (AMD EPYC, Intel Xeon).", "r²SCAN+rVV10 force constants in VASP, 4 runs (103 atoms): 1,433 to 2,779 s each on 16 vCPUs (AMD EPYC, Intel Xeon).", "r²SCAN+rVV10 elastic constants in VASP, 6 runs (100 to 103 atoms): 1,703 to 3,362 s each on 16 vCPUs (AMD EPYC, Intel Xeon).", "HSE06 levels in VASP, 4 runs (103 atoms): 433 to 660 s each on 16 vCPUs (AMD EPYC, Intel Xeon).", "r²SCAN optical spectrum in VASP, 4 runs (103 atoms): 1,077 to 1,917 s each on 16 vCPUs (AMD EPYC, Intel Xeon).", "melt and quench on the learned potential PET-MAD-S 1.6 (with VASP's single points, to correct its pressure), 3 runs (100 to 103 atoms): 4,587 to 7,165 s each on 4 vCPUs (Intel Xeon)."]}